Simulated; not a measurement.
{"formula": "Y6SnSe2S3", "space_group": "C2/m", "property": "plasma frequency and Fermi velocity", "method": {"name": "r²SCAN", "program": "The DFT code and BoltzTraP2 26.3.1", "known_error": "In our tests on 28 metals, its plasma frequencies missed the measured ones by 13% in the median and were mostly too high, most of all in the magnets Fe and FeSn, at 1.7 and 2.6 times the measured."}, "notes": ["BoltzTraP2 interpolated the bands from 4521 irreducible k-points. The sums over the Fermi surface are at 300 K, without spin–orbit coupling. The plasma frequency is Drude's, unscreened. All electrons are taken to have one mean free path λ, which isn't calculated. Correlations that make electrons heavier are left out."], "structure": {"cell": {"a": 17.712, "b": 4.03, "c": 8.15, "beta": 103.65}, "sites": [["Y", "4i", 0.1611, 0, 0.5941], ["Y", "4i", 0.1715, 0, 0.0704], ["Y", "4i", 0.4969, 0, 0.2646], ["Sn", "2a", 0, 0, 0], ["Se", "4i", 0.3301, 0, 0.6624], ["S", "2c", 0, 0, 0.5], ["S", "4i", 0.3328, 0, 0.1702]], "relaxed_in": "r²SCAN", "starting_structure": "a calculated one from the Alexandria database"}, "values": {"plasma_frequency_eV": 2.71, "rms_fermi_velocity_1e5_m_per_s": 4.58, "resistivity_times_mean_free_path_1e-16_ohm_m2": 32.7, "lowest_plasma_frequency_eV": 2.34, "highest_plasma_frequency_eV": 2.97, "resistivity_times_mean_free_path_along_best_axis_1e-16_ohm_m2": 27.9, "resistivity_times_mean_free_path_along_worst_axis_1e-16_ohm_m2": 40.8}, "ground_state": {"method": "r²SCAN", "program": "dft", "energy_above_hull_meV_per_atom": 38, "magnetic_order": "none"}, "notes_on_the_results": {"notes": ["The plasma frequency is 2.97 eV along b, 2.78 at 3° from the normal to the ab plane and 2.34 at 3° from a, with a root mean square of 2.71. On their own k-mesh, these sums have 0.31 states per eV and atom at the Fermi level.", "The resistivity times λ is 27.9 × 10⁻¹⁶ Ω m² along b, 31.9 at 3° from the normal to the ab plane and 40.8 at 3° from a, with a harmonic mean of 32.7."]}, "run_times": {"this_property": ["r²SCAN single point with band energies, 11 runs (12 atoms, 160 k-points): from 12 s (bands at 85 k-points) to 55 s (bands at 1,507 k-points) on 16 vCPUs (AMD EPYC), summing to 5.5 min.", "BoltzTraP2, band interpolation and Boltzmann transport, 4 runs (12 atoms): from 3 s (6 bands, 85 irreducible k-points) to 10 s (6 bands, 1,453 irreducible k-points) on 4 vCPUs (AMD EPYC), summing to 22 s.", "BoltzTraP2, band interpolation and Boltzmann transport (12 atoms, 6 bands, 4,521 irreducible k-points): 48 s on 32 vCPUs (AMD EPYC).", "Together these used 1.9 vCPU-hours."]}}